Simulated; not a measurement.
{"formula": "CrPd4Cu", "space_group": "P4/mmm", "property": "magnetocrystalline anisotropy and orbital moments", "method": {"name": "r²SCAN with spin–orbit coupling, in the projected form, by second variation, summed by tetrahedra", "program": "dft", "known_error": "On 20 ferromagnetic metals in our tests, given their measured structures and orders, it had the measured easy direction for 16 and the anisotropy constant within a factor of two for 10, but another order can reverse its sign. r²SCAN has no unique form for spins that can tilt. On 60 random magnets with small cells, in the DFT code but with smearing, older PAW data and coarser k-meshes, the spin–orbit part in its multicollinear form, which we trust less, differed from the projected form's by a median of 21%, and had the other sign for 6. In the projected form, second variation came within 10% of self-consistent runs for 56 of the 58 of those that had both."}, "notes": ["In the calculated order, spins are opposed in all of the Cr–Cr pairs at 2.76 Å and in none at 3.90 Å. The real crystal's pattern can be another.", "The anisotropy is for 0 K, and includes the dipolar energy. We haven't tested the orbital moments against measurements.", "The remaining notes are on the crystal's structure and ground state.", "r²SCAN puts the magnetic metals Cr, Fe and Co too low in energy beside many of their compounds, so one that has been made can seem unstable, most of all where that element is among its competing phases.", "r²SCAN can give a metal moments that are too large, or that the real one lacks, and can choose the wrong order."], "values": {"anisotropy_constant_MJ_per_m3": 0.76, "anisotropy_energy_meV_per_magnetic_atom": 0.4, "easy_axis": "c", "direction_is_clear_of_the_k_point_error": true, "orbital_moments_μB": {"spins along c": {"Cr": 0.005}, "spins along a": {"Cr": 0.018}}}, "structure": {"cell": {"a": 2.758, "c": 11.168}, "sites": [["Cr", "1a", 0, 0, 0], ["Pd", "2g", 0, 0, 0.3446], ["Pd", "2h", 0.5, 0.5, 0.1641], ["Cu", "1d", 0.5, 0.5, 0.5]], "relaxed_in": "r²SCAN", "starting_structure": "a calculated one from the Alexandria database"}, "ground_state": {"method": "r²SCAN", "program": "dft", "energy_above_hull_meV_per_atom": 12, "magnetic_order": "antiferromagnetic"}, "notes_on_the_results": {"notes": ["Spin–orbit coupling is added to the collinear state by second variation. In r²SCAN the spin moments within atomic spheres are Cr ±3.11 μB.", "The easy axis is c. Spins at right angles to it, along a, cost 0.40 meV per magnetic atom more, so K = 0.76 MJ/m³, to within about 0.05 from the k-points and how they are summed.", "In meV per magnetic atom, the energy along a less that along c is made of +0.299 from spin–orbit coupling in second variation with smearing, +0.049 from removing the smearing and +0.056 from the dipolar fields between the atoms (without a sample's shape). Half the change in each element's spin–orbit energy is Cr +0.067, Pd +0.191, Cu +0.027. That splits what two elements cause together equally between them, and would add up to the first part if second order were exact.", "Orbital moments are means over a site's atoms, projected on orthogonalised (Löwdin) atomic orbitals, in second variation, and positive where parallel to the atom's spin.", "The dipolar part is summed over the spin density of the run without spin–orbit coupling. It leaves out each atom's field on itself, taking an atom to be all the points that lie nearest to it. With touching spheres as the atoms, it would be +0.057 meV per magnetic atom, in place of +0.056.", "In its projected form, r²SCAN sees the spin density only along the direction that is being tested, so a tilt of the spins away from that direction has no exchange field.", "The finest k-mesh has 2,304 points. The directions' energies are summed on it by tetrahedra, which have no smearing but converge more slowly with the k-mesh. The density, the spin and orbital moments and the elements' shares have a Gaussian smearing of 0.1 eV. The PAW data and the cutoff, of 528 eV, are the defaults of the DFT code."]}, "run_times": {"this_property": ["r²SCAN single point (12 atoms, 288 k-points, spin-polarised): 58 s on 4 vCPUs (Intel Xeon).", "NumPy and SciPy, dipolar sum over the spin density: 12 s on 4 vCPUs (Intel Xeon).", "r²SCAN single point with force-theorem magnetic anisotropy, continued from the converged state (12 atoms, 288 k-points, 2,304-point k-mesh for the non-self-consistent bands, spin-polarised): 10 min on 4 vCPUs (Intel Xeon).", "Together these used 46 vCPU-minutes."]}}